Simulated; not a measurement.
{"formula": "Ag2F3", "space_group": "C2/c", "property": "infrared spectrum", "method": {"name": "r²SCAN, from the harmonic vibrations at Γ and the Born charges, with those charges from Berry phases, and with the electronic permittivity in HSE06", "program": "dft", "known_error": "In our tests of r²SCAN on 200 measured infrared and Raman lines of 41 crystals, half of the frequencies were within 1.6% and nine in ten within 7%, soft ones worst, but no intensity was compared with a measurement; none of those tests was on a magnet."}, "notes": ["In our tests HSE06's electronic permittivity was 5% below the measured one in MnO, and 7 to 25% below PBEsol+U's in four oxides.", "By symmetry, the optical modes are 5Ag + 7Bg, seen in Raman spectra alone; and 7Au + 8Bu, seen in infrared spectra alone.", "Only a few kinds of bond are examined in naming a mode's motion, so it may also stretch others.", "The magnetic order has less symmetry than the atoms, and the modes are averaged over its domains, so any splitting that it causes is left out.", "The lines are at their harmonic, transverse frequencies. Stability away from Γ wasn't calculated. Intensities are areas, averaged over directions and for a mole of the formula as it's written. A relative one has the largest as 100, and is null where symmetry forbids the line. Brackets give the direction of the field that is absorbed. Only the main shares of the kinetic energy are given.", "The remaining notes are on the crystal's structure and ground state.", "r²SCAN can choose the wrong magnetic order, or give one to a crystal that really has none."], "caution": "Some of these results are doubtful; see the notes after them.", "values": {"infrared_active_lines": 15, "strongest_line_cm-1": 406, "its_intensity_km_per_mol": 284, "total_intensity_km_per_mol": 957, "highest_polar_longitudinal_frequency_cm-1": 498, "lines": [{"frequency_cm-1": 30, "symmetry": "Bg", "relative_intensity": null, "raman_active": true, "kinetic_energy": "F 67%, Ag 33%"}, {"frequency_cm-1": 46, "symmetry": "Bg", "relative_intensity": null, "raman_active": true, "kinetic_energy": "Ag 83%, F 17%"}, {"frequency_cm-1": 50, "symmetry": "Bu (⊥ b)", "relative_intensity": 12, "raman_active": false, "kinetic_energy": "Ag 82%, F 18%"}, {"frequency_cm-1": 50, "symmetry": "Au (∥ b)", "relative_intensity": 3, "raman_active": false, "kinetic_energy": "Ag 54%, F 46%"}, {"frequency_cm-1": 73, "symmetry": "Ag", "relative_intensity": null, "raman_active": true, "kinetic_energy": "Ag 74%, F 26%"}, {"frequency_cm-1": 87, "symmetry": "Ag", "relative_intensity": null, "raman_active": true, "kinetic_energy": "F 76%, Ag 24%"}, {"frequency_cm-1": 89, "symmetry": "Bu (⊥ b)", "relative_intensity": 2, "raman_active": false, "kinetic_energy": "Ag 61%, F 39%"}, {"frequency_cm-1": 99, "symmetry": "Au (∥ b)", "relative_intensity": 0, "raman_active": false, "kinetic_energy": "Ag 61%, F 39%"}, {"frequency_cm-1": 106, "symmetry": "Bg", "relative_intensity": null, "raman_active": true, "kinetic_energy": "Ag 72%, F 28%"}, {"frequency_cm-1": 115, "symmetry": "Bu (⊥ b)", "relative_intensity": 26, "raman_active": false, "kinetic_energy": "F 72%, Ag 28%"}, {"frequency_cm-1": 125, "symmetry": "Bu (⊥ b)", "relative_intensity": 1, "raman_active": false, "kinetic_energy": "Ag 72%, F 28%"}, {"frequency_cm-1": 134, "symmetry": "Au (∥ b)", "relative_intensity": 5, "raman_active": false, "kinetic_energy": "Ag 72%, F 28%"}, {"frequency_cm-1": 151, "symmetry": "Bg", "relative_intensity": null, "raman_active": true, "kinetic_energy": "F 97%"}, {"frequency_cm-1": 155, "symmetry": "Bu (⊥ b)", "relative_intensity": 0, "raman_active": false, "kinetic_energy": "Ag 50%, F 50%"}, {"frequency_cm-1": 170, "symmetry": "Au (∥ b)", "relative_intensity": 7, "raman_active": false, "kinetic_energy": "Ag 64%, F 36%"}, {"frequency_cm-1": 195, "symmetry": "Ag", "relative_intensity": null, "raman_active": true, "kinetic_energy": "F 100%", "motion": "stretches Ag–F"}, {"frequency_cm-1": 233, "symmetry": "Ag", "relative_intensity": null, "raman_active": true, "kinetic_energy": "F 98%", "motion": "stretches Ag–F"}, {"frequency_cm-1": 234, "symmetry": "Bg", "relative_intensity": null, "raman_active": true, "kinetic_energy": "F 92%", "motion": "stretches Ag–F"}, {"frequency_cm-1": 243, "symmetry": "Au (∥ b)", "relative_intensity": 12, "raman_active": false, "kinetic_energy": "F 70%, Ag 30%", "motion": "stretches Ag–F"}, {"frequency_cm-1": 258, "symmetry": "Bu (⊥ b)", "relative_intensity": 39, "raman_active": false, "kinetic_energy": "F 88%", "motion": "stretches Ag–F"}, {"frequency_cm-1": 274, "symmetry": "Au (∥ b)", "relative_intensity": 6, "raman_active": false, "kinetic_energy": "F 80%, Ag 20%", "motion": "stretches Ag–F"}, {"frequency_cm-1": 281, "symmetry": "Bg", "relative_intensity": null, "raman_active": true, "kinetic_energy": "F 98%", "motion": "stretches Ag–F"}, {"frequency_cm-1": 325, "symmetry": "Ag", "relative_intensity": null, "raman_active": true, "kinetic_energy": "F 100%", "motion": "stretches Ag–F"}, {"frequency_cm-1": 372, "symmetry": "Bg", "relative_intensity": null, "raman_active": true, "kinetic_energy": "F 100%", "motion": "stretches Ag–F"}, {"frequency_cm-1": 406, "symmetry": "Bu (⊥ b)", "relative_intensity": 100, "raman_active": false, "kinetic_energy": "F 78%, Ag 22%", "motion": "stretches Ag–F"}, {"frequency_cm-1": 420, "symmetry": "Au (∥ b)", "relative_intensity": 26, "raman_active": false, "kinetic_energy": "F 80%, Ag 20%", "motion": "stretches Ag–F"}, {"frequency_cm-1": 439, "symmetry": "Bu (⊥ b)", "relative_intensity": 96, "raman_active": false, "kinetic_energy": "F 85%", "motion": "stretches Ag–F"}]}, "structure": {"cell": {"a": 9.517, "b": 6.354, "c": 5.746, "beta": 122.72}, "sites": [["Ag", "4c", 0.25, 0.25, 0], ["Ag", "4e", 0, 0.2426, 0.25], ["F", "4e", 0, 0.8639, 0.25], ["F", "8f", 0.2059, 0.4059, 0.6471]], "relaxed_in": "r²SCAN", "starting_structure": "a calculated one from the Alexandria database"}, "ground_state": {"method": "r²SCAN", "program": "dft", "energy_above_hull_meV_per_atom": 18, "magnetic_order": "antiferromagnetic", "kind_of_order_is_decided_in_this_method": false}, "notes_on_the_results": {"notes": ["Those differ slightly, which adds to the error of any difference between the runs, and can by itself fail a check.", "The second strongest line, at 439 cm⁻¹, is 96% as strong as the strongest, so a small error could make them change places.", "The Born charges, as means over directions and each element's atoms, are 1.74 for Ag and −1.16 for F. A line's dipole needn't follow from the mean Born charges, since their principal values run from 1.19 to 2.99 for Ag and from −2.07 to −0.66 for F.", "The remaining notes are on the crystal's structure and ground state.", "The crystal's relaxation began in space group R-3 with 10 atoms in the primitive cell, and didn't keep that symmetry.", "The magnetic order is undecided, since the states that were compared may fill their orbitals differently.", "Against the structure on which the magnetic orders were first compared, the lowest one's relaxation strains the crystal by up to 4.7% and shifts atoms by up to 0.25 Å.", "Without a U, the gap in r²SCAN of a compound with moments on an open d shell can be several times too narrow."]}, "run_times": {"this_property": ["r²SCAN finite-difference Γ-point phonons with their ground state (20 atoms, 126 k-points, spin-polarised): 21 min on 16 vCPUs (AMD EPYC).", "r²SCAN single point with Berry-phase polarisation, 31 runs (20 atoms, 210 k-points, spin-polarised): 37 to 69 s each on 16 vCPUs (AMD EPYC), summing to 31 min.", "HSE06 single point (20 atoms, 32 k-points, spin-polarised): 69 s on 16 vCPUs (AMD EPYC).", "HSE06 DFPT permittivity and Born charges with their ground state (20 atoms, 32 k-points, further k-points of its own for the field's response, spin-polarised): 13 min on 32 vCPUs (AMD EPYC).", "r²SCAN finite-difference Γ-point phonons with their ground state (20 atoms, 540 k-points, spin-polarised): 3.1 h on 16 vCPUs (AMD EPYC).", "Together these used 70 vCPU-hours."]}}